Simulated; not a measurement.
{"formula": "KV2O4(IO3)3", "space_group": "Ima2", "property": "relaxed structure and ground state", "method": {"name": "B3LYP", "program": "dft", "in_general": "The crystal is relaxed with density functional theory in a plane-wave PAW code, using B3LYP, a hybrid functional that was fitted to molecules, with a fifth of exact exchange, with spin. DFT starts from a learned potential's guess (PET-MAD or PET-OMat) where that lies near the starting structure, and from the starting structure too where the guess goes far. A few collinear magnetic orders are tried wherever a moment survives, and the relaxation keeps the starting symmetry unless such an order lowers it. All this is at 0 K, for perfectly ordered crystals, without zero-point energy, spin–orbit coupling, a Hubbard U or long-range dispersion forces. Here r²SCAN relaxes each crystal first and searches its magnetic orders. B3LYP then relaxes it again on a coarser k-mesh, and its energy is corrected to the usual mesh by the change that r²SCAN shows between the two. In HSE06, where we tested it, that leaves an error of about 2 meV per atom in an insulator, and up to 20 in a metal. Where both functionals give a crystal no moments and a gap of over 0.15 eV, and r²SCAN shows that the coarser mesh displaces its structure, that is corrected in the same way."}, "values": {"volume_Å3_per_atom": 16.58, "density_g_per_cm3": 3.85, "band_gap_eV": 3.35, "least_direct_gap_eV": 3.35, "magnetic_order": "none"}, "structure": {"cell": {"a": 13.809, "b": 10.846, "c": 8.412}, "sites": [["K", "4b", 0.25, 0.0879, 0.0177], ["V", "8c", 0.1296, 0.0148, 0.458], ["I", "4b", 0.25, 0.7112, 0.2005], ["I", "8c", 0.0161, 0.2387, 0.2352], ["O", "4a", 0, 0, 0.4882], ["O", "4b", 0.25, 0.5193, 0.879], ["O", "4b", 0.25, 0.6478, 0.3963], ["O", "8c", 0.0418, 0.1729, 0.9099], ["O", "8c", 0.1058, 0.111, 0.2607], ["O", "8c", 0.0958, 0.6593, 0.7864], ["O", "8c", 0.1479, 0.6213, 0.1161], ["O", "8c", 0.1526, 0.1256, 0.5747]], "relaxed_in": "B3LYP", "starting_structure": "a measured one from the Crystallography Open Database", "before_relaxation": {"space_group": "Ima2", "cell": {"a": 14.136, "b": 10.201, "c": 8.064}, "sites": [["K", "4b", 0.25, 0.1102, 0], ["V", "8c", 0.1285, 0.0163, 0.4576], ["I", "4b", 0.25, 0.7178, 0.2138], ["I", "8c", 0.0088, 0.2446, 0.2306], ["O", "4a", 0, 0, 0.5167], ["O", "4b", 0.25, 0.5158, 0.8722], ["O", "4b", 0.25, 0.6489, 0.4195], ["O", "8c", 0.0384, 0.1574, 0.9034], ["O", "8c", 0.0968, 0.111, 0.2551], ["O", "8c", 0.0973, 0.6564, 0.8021], ["O", "8c", 0.1522, 0.6196, 0.1287], ["O", "8c", 0.1542, 0.1411, 0.5747]]}}, "measured": ["Measured at an unlisted temperature: a = 14.136 Å, b = 10.201 Å and c = 8.064 Å (Sun et al., Journal of the American Chemical Society, 2011; COD 4105915). The relaxed volume is 8.3% larger. In the measured cell, the relaxed fractional coordinates put every atom within 0.29 Å of its measured place."], "notes_on_the_results": {"notes": ["Relaxed KV₂O₄(IO₃)₃: space group Ima2, 38 atoms in the primitive cell, 16.58 Å³ per atom, 3.85 g/cm³", "Neighbours: K has 8 O at 2.75 to 3.42 Å [2 more O at 3.98 Å]. V has 6 O (1 at 1.58, 4 at 1.81 to 2.00 and 1 at 2.42 Å) [VO₆ octahedron, uneven bonds, angles 79 to 101°]. I1 and I2 have 3 O at 1.79 to 1.87 Å [IO₃ trigonal pyramid]. O1 has 2 V at 1.81 Å (164° apart). O2 has 2 V at 1.83 Å (131° apart) and 1 K at 3.25 Å. O3 has 1 I at 1.79 Å and 1 K at 2.75 Å. O4 has 1 I at 1.79 Å and 1 K at 3.15 Å. O5 has 1 I at 1.87 Å, 1 V at 1.99 Å (I–O–V 126°) and 1 K at 2.87 Å. O6 has 1 I at 1.82 Å and 1 V at 2.42 Å (I–O–V 132°). O7 has 1 I at 1.86 Å and 1 V at 2.00 Å (I–O–V 138°). O8 has 1 V at 1.58 Å and 1 K at 3.42 Å. The shortest V–V distance is 3.33 Å.", "Formation energy: −1.179 eV per atom, from bcc K (space group Im-3m), bcc V (space group Im-3m), solid I₂ (space group Cmce) and O₂ molecules.", "Magnetism: no moments.", "r²SCAN had relaxed the crystal to 15.10 Å³ per atom.", "Band gap (B3LYP): 3.35 eV, direct, at a point near k = (0.75, 0, 0). The conduction bands are as low at the zone-boundary point k = (1, 0, 0), to within 0.01 eV. On this structure r²SCAN's gap is 2.03 eV, and direct. Here k is in the reciprocal axes of the conventional cell."]}, "run_times": {"this_calculation": ["The learned potential PET-OMat, first guess at the structure, which DFT may not use (38 atoms): 9 s on 4 vCPUs (Intel Xeon).", "r²SCAN single point, 3 runs (38 atoms): from 18 s (72 k-points) to 71 s (3×3×3 k-mesh, spin-polarised) on 16 vCPUs, summing to 2.3 min.", "r²SCAN single point (38 atoms, 16 k-points): 18 s on 4 vCPUs (AMD EPYC).", "r²SCAN relaxation (38 atoms, 3×3×3 k-mesh, 8 steps): 70 s on 16 vCPUs (Intel Xeon).", "B3LYP relaxation (38 atoms, 16 k-points, 10 steps): 5.3 min on 16 vCPUs (AMD EPYC).", "r²SCAN single point with band energies, 3 runs (38 atoms, 3×3×3 k-mesh): from 14 s (bands at 11 k-points) to 28 s (bands at 47 k-points) on 16 vCPUs (AMD EPYC), summing to 58 s.", "B3LYP single point with band energies (38 atoms, 3×3×3 k-mesh, bands at 2 k-points): 94 s on 32 vCPUs (AMD EPYC).", "Together these used 3.5 vCPU-hours."]}}